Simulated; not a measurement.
{"formula": "Y2Au3Al4Si2", "space_group": "Cmmm", "property": "electric field gradients and quadrupole couplings", "method": {"name": "r²SCAN", "program": "dft", "known_error": "These runs use's own PAW data, which differ from the ground state's."}, "notes": ["The gradients are for atoms at rest. Vzz is the tensor's principal value of largest size. A coupling is the size of eQVzz/h, for the isotope's tabulated quadrupole moment Q (Stone, IAEA, INDC(NDS)-0833, 2021). A site's number counts its element's sites in the structure's order.", "Spin–orbit coupling is left out, which can move the gradients at and beside Au. In our tests it moved some heavy elements' by next to nothing, and Bi's in Bi₂Se₃ by over half."], "caution": "Some of these results are doubtful; see the notes after them.", "values": {"sites": {"Y": {"Vzz_1e21_V_per_m2": 2.34, "asymmetry": 0.47}, "Au1": {"Vzz_1e21_V_per_m2": 8.09, "asymmetry": 0.06, "Vzz_axis": "along b", "isotope": "197Au", "quadrupole_coupling_size_MHz": 107, "highest_NQR_line_MHz": 53.5}, "Au2": {"Vzz_1e21_V_per_m2": -8.63, "asymmetry": 0.84, "Vzz_axis": "along b (towards a neighbouring Si)", "isotope": "197Au", "quadrupole_coupling_size_MHz": 114, "highest_NQR_line_MHz": 63.4}, "Al1": {"Vzz_1e21_V_per_m2": 0.56, "asymmetry": 0.26, "isotope": "27Al", "quadrupole_coupling_size_MHz": 2.0, "highest_NQR_line_MHz": 0.592}, "Al2": {"Vzz_1e21_V_per_m2": -0.21, "asymmetry": 0.65, "isotope": "27Al", "quadrupole_coupling_size_MHz": 0.758, "highest_NQR_line_MHz": 0.212}, "Si": {"Vzz_1e21_V_per_m2": 3.04, "asymmetry": 0.46}}}, "structure": {"cell": {"a": 4.203, "b": 24.017, "c": 4.142}, "sites": [["Y", "4i", 0, 0.1798, 0], ["Au", "2a", 0, 0, 0], ["Au", "4j", 0, 0.3743, 0.5], ["Al", "4i", 0, 0.4374, 0], ["Al", "4j", 0, 0.0644, 0.5], ["Si", "4j", 0, 0.274, 0.5]], "relaxed_in": "r²SCAN", "starting_structure": "a calculated one, made by putting other elements into a structure from the Materials Project or the Crystallography Open Database and relaxing it with the learned potential PET-OMat"}, "ground_state": {"method": "r²SCAN", "program": "dft", "energy_above_hull_meV_per_atom": 0, "magnetic_order": "none"}, "notes_on_the_results": {"notes": ["At Au1, a coarser mesh of k-points changes the gradient by 12%.", "At Au2, a coarser mesh of k-points changes the gradient by 12%.", "By Löwdin's projections in the DFT code, Au1's d orbitals hold 9.50 electrons, and dxy + dx²−y² − (dxz + dyz)/2 − dz² is 0.00, with z along the axis of Vzz; Au2's d orbitals hold 9.52 electrons, and dxy + dx²−y² − (dxz + dyz)/2 − dz² is +0.05, with z along the axis of Vzz. These counts move charge from anions to cations, so they compare only between sites with like neighbours, and to about 0.03 electron. A positive imbalance makes Vzz more positive, but uneven p orbitals, which aren't counted, often outweigh it.", "The gradient at Au1 and Au2 is less sure than the known error says. Those of linear gold(I) were 11 to 38% too small, and those of square-planar gold(III) up to 1.9 mm/s off, most of all where the measured one is near zero.", "At Y, Al1, Al2 and Si, a coarser mesh of k-points may change the gradient by up to a quarter, or by 0.04 × 10²¹ V/m² where it is small.", "Where the asymmetry is near 1, Vzz's sign and axis say little."]}, "run_times": {"this_property": ["r²SCAN single point with electric field gradients (11 atoms, 900 k-points): 80 s on 4 vCPUs (Intel Xeon).", "r²SCAN single point with electric field gradients on a coarser k-mesh as a check (11 atoms, 384 k-points): 30 s on 4 vCPUs (Intel Xeon).", "r²SCAN single point (11 atoms, 384 k-points): 27 s on 4 vCPUs (AMD EPYC).", "Together these used 9.1 vCPU-minutes."]}}